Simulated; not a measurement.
{"formula": "BaPd3Ge2", "space_group": "P6/mmm", "property": "orbital make-up of the electronic states", "method": {"name": "r²SCAN, with Löwdin's projections of the states", "program": "our DFT code", "known_error": "In our tests on 61 crystals, our DFT code and VASP agreed within 0.05 eV on a centre and 1 point on a share nine times in ten, but another choice of orbitals often changes a share by 10 to 60% of itself, and typically moves a centre by 0.1 eV, or by 0.3 for an early metal's d and 0.7 for a metal's p."}, "notes": ["Our DFT code projects the states on free atoms' orbitals, made orthogonal by Löwdin's method, and our own script averages over energy, so counts and shares are approximate.", "A shell's centre is the mean energy of the middle 80% of its filled states, over all its element's atoms, and its marks are the means around their 10% and 90% points. Its count includes its share of the bonds, so a formally empty shell has one too.", "Energies are from the Fermi level, and states are counted down to −12 eV, or −17 for Ba 5p, Ge 4s and Ge 4p. A shell may have gaps between its marks, so its centre is a mean and needn't be a level. Weight in a distant band can pull a mark far out, and the centre too.", "Densities of states are of both spins, and are converged to about 5%, except beside narrow peaks and in dips. Those at the Fermi level are averaged over about 0.1 eV, so beside a steep edge they take in its tail.", "The rest of the states lies in shells that aren't named, such as most elements' outer s, or in no orbital, as between the atoms. Most metals' empty p shells aren't projected on, so their neighbours' counts and shares take in part of that weight.", "The empty d shell of Ba is projected on for the shares, and not for the counts.", "The d shell of Ba is wide enough to take in part of the neighbours' states, so its weight at the Fermi level can be too high.", "These states are calculated without spin–orbit coupling, which would split Ba 5p."], "structure": {"cell": {"a": 6.072, "c": 3.727}, "sites": [["Ba", "1a", 0, 0, 0], ["Pd", "3g", 0.5, 0, 0.5], ["Ge", "2c", "1/3", "2/3", 0]], "relaxed_in": "r²SCAN", "starting_structure": "a calculated one from the Alexandria database"}, "values": {"filled_shells": {"Ba 5p": {"electrons_per_atom": 6.0, "centre_eV": -14.05, "lower_mark_eV": -14.5, "upper_mark_eV": -13.1}, "Pd 4d": {"electrons_per_atom": 9.4, "centre_eV": -3.56, "lower_mark_eV": -5.1, "upper_mark_eV": -2.2}, "Ge 4s": {"electrons_per_atom": 1.5, "centre_eV": -9.35, "lower_mark_eV": -10.6, "upper_mark_eV": -4.0}, "Ge 4p": {"electrons_per_atom": 3.0, "centre_eV": -3.57, "lower_mark_eV": -6.1, "upper_mark_eV": -0.6}}, "states_at_the_fermi_level_per_eV_per_atom": 0.67, "mean_states_per_eV_per_atom_in_ranges_from_the_fermi_level": {"−1.5 to 0 eV": 0.37, "−0.3 to 0 eV": 0.41, "0 to 0.3 eV": 0.7, "0 to 1.5 eV": 0.52}, "shares_at_the_fermi_level_percent": {"Ba 5d": 32, "Ge 4p": 28, "Pd 4d": 22, "Ge 4s": 5, "the rest": 13}, "states_at_the_fermi_level_per_eV_per_atom_of_its_element": {"Ba 5d": 1.28, "Pd 4d": 0.3, "Ge 4s": 0.1, "Ge 4p": 0.56}}, "ground_state": {"method": "r²SCAN", "program": "our DFT code", "energy_above_hull_meV_per_atom": 74, "magnetic_order": "none"}, "notes_on_the_results": {"notes": ["Within 1.5 eV of the Fermi level the density of states, per eV and atom and averaged over about 0.1 eV, is highest (0.70) at +0.05 eV. Within 1.5 eV of the Fermi level it is lowest (0.24) at −0.30 eV.", "The remaining notes are on the crystal's structure and ground state.", "Another structure of this formula, one from Alexandria in space group C2/m, lies 25 meV per atom below the crystal."]}, "run_times": {"this_property": ["Our DFT code, r²SCAN single point with density of states, 2 runs (6 atoms, 490 k-points, 3,042-point k-mesh for the density of states): 16 to 22 s each on 4 vCPUs (AMD EPYC).", "Of these, the runs added for the analysis of the shells (methods run: r²SCAN) used 64 vCPU-seconds.", "Of these, the runs added for the analysis of the Fermi level (methods run: r²SCAN) used 88 vCPU-seconds.", "A calculation may also rest on runs that weren't added for it."]}}